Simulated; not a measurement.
{"title": "Selective deposition: Hf(NMe₂)₄ [tetrakis(dimethylamido)hafnium] on a layer of the inhibitor aniline on bare Ir(111)", "layer": {"each_molecule_binds_by": "aniline → aniline*", "molecules_in_the_full_cell": 2, "molecules_per_nm2": 1.3, "note": "The layer is taken as given here, whether or not it would form and last at a process's temperature."}, "notation": "A star marks what is bound to the surface, and an inhibitor's group is written as its formula in square brackets.", "series": [{"series": "Selective deposition: Hf(NMe₂)₄ [tetrakis(dimethylamido)hafnium] on a layer of aniline on each surface", "what_changes": "the surface"}, {"series": "Selective deposition: each precursor on a layer of aniline on bare Ir(111)", "what_changes": "the precursor"}, {"series": "Selective deposition: Hf(NMe₂)₄ [tetrakis(dimethylamido)hafnium] on a layer of each inhibitor on bare Ir(111)", "what_changes": "the inhibitor"}], "method": {"slab": "The slab was cut from the bulk crystal, with 4 atomic layers. The lowest 2 are held at the bulk's places. Its pattern was then repeated in a wider cell. Learned potentials proposed the layer's packing. For this record DFT relaxed all but the 50 held atoms of the slab's 128 (Ir₁₀₀C₁₂H₁₄N₂), in a periodic cell of 13.55 by 13.55 Å at 120° (1.59 nm²) that is 27.5 Å high. Those atoms and that height are the full layer's.", "dft": "Plane-wave PAW DFT, with a cutoff of 570 eV (around which the plane waves fade out), a 2×2 mesh of k-points shifted from Γ by 0.5 and 0.5 of a step, Gaussian smearing of 0.2 eV and a dipole correction. Each gas is one molecule in a box, at the same cutoff. Structures were converged on r²SCAN+rVV10's own forces, to 0.05 eV/Å, or at worst 0.1, unless a doubt says otherwise, by our optimiser, in which a learned potential only chooses the next point. Each energy is then a single point with a search for lower electronic states, magnetic ones included. The values in optB88-vdW and rev-vdW-DF2 are such single points on r²SCAN+rVV10's structures, and not those methods' own minima or saddles.", "search": "The structures were proposed by the potential PET-MAD (PET-MAD-S 1.6, learned from r²SCAN without spin), with D3(BJ) added. For binding, the whole precursor was dropped on the layer from up to 32 starts, and the lowest were briefly annealed with the layer. A reaction's own start counts as bound too, unless the potential's way in to it has a hump that would hinder it. A lower start behind such a hump is noted, or listed as a reaction if it binds by over 1.8 eV. Each search's energies count from the lowest, in DFT, of a few forms of the layer alone, among them any lower one that it had itself made. These reactions were searched, unless a note says otherwise: the sort that is fastest on the clean face and up to two others, at the roomiest places that the layer leaves, and the likeliest of a few sorts of attack on the inhibitor. For each, the precursor was lowered into the layer from up to 32 starts, held with its bonds half made, and annealed. The lowest structures were climbed to saddles, or scanned along those bonds. Where the top was low, the precursor was also drawn back out by stages, to look for a higher point on its way in. DFT then converged the best path's top and its products, but didn't follow the path between them. A saddle has a negative curvature in DFT along the reacting bonds, and may have soft unstable motions besides. Where none was reached, the top is a structure that springs held, without the springs' energy, which can lie above or below the true saddle. Where the way in has a top too, the values are for the one whose free energy at 500 K is estimated to be higher, and each rate takes whichever is higher by its own method and temperature. A second learned potential also annealed some of the best structures, and its structure is used where DFT found that clearly lower. A lower pose or path, or another reaction altogether, may exist.", "states": "All of these are r²SCAN+rVV10's, unless a key names another method. An atom's number is its place in the cell, and a bonded neighbour is any atom within about 1.3 times the sum of the covalent radii, which at a saddle can be a mere contact. Energies count from the surface before the step, with any arriving gas far away. The dipole is the whole cell's, and is positive where its positive end is on top. The room above a site is the mean distance to the inhibitors' nearest heavy atom from points 1.5, 3 and 4.5 Å above it, each counted up to 6 Å. Positions are those of the precursor and the atoms that hold it, with the vacuum along +z.", "rates": "Rates are by transition-state theory, from each named method's energies on r²SCAN+rVV10's structures, with a value for each temperature. The spread is the range of the methods' logarithms. rev-vdW-DF2 and optB88-vdW are close kin, so their agreement shows little. Gases are ideal, with their translation, rigid rotation, symmetry number and spin. Estimated vibrations come from a rule of ours, which turns a gas's rigid motions into soft vibrations and is fitted to calculated ones, so their prefactors are only typical ones. On 919 calculated states, most of them outside that fit, it misses the free energy's thermal part by 12% on average (about 13-fold in a rate at 280 °C), and by far more with bulky ligands, so it's shifted to match a like calculated state where there is one. For a bulky precursor that is bonded or reacting on an insulator's layer, that shift instead comes from fits of ours to how tightly its structure is held, made on about 4,000 calculated states. With each face left out in turn, they miss those states' thermal part by 5% on average (about threefold in a rate at 250 °C). They're less sure in the most crowded states, and at a top that is no saddle. On a conductor's layer the same fits are used, and are less sure, since they were made on insulators. They're corrected there by half of their mean miss on the clean face, for that precursor or else for others. Every site is taken to cover 0.2 nm², to match the calculated one, to ignore its neighbours and to trap each molecule that strikes it while it's empty. Desorption follows from that by detailed balance. “At once” marks a constant over kT/h, about 10¹³ s⁻¹, where this theory fails and no spread is given. A reaction's rate is how fast an unreacted site is converted for good, if that were its only reaction. A product can fall back until its by-product leaves, or until a further step uses it up, which is assumed to take a second. Only the time that a site spends unreacted is counted, so a rate can exceed that step's. An H atom that splits off an arriving molecule on a metal is assumed not to return. The rate includes the wait for a molecule, so it can't exceed the collisions, and methods that all reach that limit may still differ on the barrier. Tunnelling, other conformers and a weakly bound molecule's free gliding are left out, so the spread isn't the whole error. These are single steps on an ideal face, and not rates of growth."}, "known_errors": ["This method's transition states missed our check against measurements: r²SCAN+rVV10 put 18 of 19, mostly of small molecules on silicon and metals, lower against the gas than experiments do, and was off by 0.38 eV on average (76% of their mean size, or 3.7 decades in a rate at 250 °C), and rev-vdW-DF2 by 0.30 eV (59%). A second check judged r²SCAN+rVV10's mean errors by pass marks that we fixed beforehand. Its measurements are mostly of small molecules, and its desorptions mostly of weakly bound ones, near 200 K. The 55 free-energy barriers to desorption from metals were 22% off, mostly too high, which passes, but is no better than guessing one value for all (rev-vdW-DF2 was 30% off, mostly too low, and misses). Without Au and Ag r²SCAN+rVV10's error is 32%, which would miss. The 31 on bare oxides and graphite were 18% off, which passes (rev-vdW-DF2 was 29% off, and misses). The 20 prefactors of desorption were 1.5 decades off, mostly too high, which only just passes, but is no better than guessing one value for all. The 16 free-energy barriers to a first reaction on metals were 26% off, mostly too low, which misses (rev-vdW-DF2 was 26% off, mostly too low, and misses). The 14 free-energy barriers to a layer's decomposition on metals were 51% off, mostly too high, which misses, and is no better than guessing one value for all (rev-vdW-DF2 was 50% off, and misses). The worst was four times too high, in a perfect layer that left its fragments no free site, and 3 more layers gave no value. The 10 chances that a precursor reacts at a collision were 4.2 decades off, too high in 8, which misses, and is no better than guessing one value for all (rev-vdW-DF2 was 4.0 decades off, too high in 8, and misses). About half of those references are our estimates from the dose that saturates a face, whereas the calculation is for its best site. The 12 chances that H₂ or CH₄ reacts at a collision with a metal were 1.6 decades off, too high in 12, which passes (rev-vdW-DF2 was 1.0 decades off, too high in 10, and passes). The 43 full layers' densities were 27% off, which misses. On metals the outcome was right for 42 of 43 molecules that react on heating, and 18 of 27 that leave whole, which misses. Another 5 of its slowest cases hadn't ended. No rate was checked for a precursor of Mo, Ru or Hf, on a native oxide, or for any precursor on a layer.", "The layer is one packing in a small periodic cell, on an ideal slab, and a missing molecule repeats in every cell. A real layer has a range of gaps, and boundaries and dirt, and can spread aside to make room. A co-reactant can also change it, as by hydrolysing a silane's remaining ligands. So these numbers don't say whether a real film grows. No barrier in a layer has been checked against a measurement.", "Forty cases on layers were searched again, from another seed and with twice the effort. In r²SCAN+rVV10, 76 bound states moved by 0.06 eV on average (5% of the binding), and three were lower by 0.2 to 0.9 eV. 126 reactions' tops moved by 0.15 eV (13% of their mean distance from the gas's level): 12 were lower by 0.2 to 1.3 eV, and 14 higher by 0.2 to 1.0. So the fastest rate at 250 °C moved over a hundredfold on 17 of 75 faces. Both searches share their potentials and their rules for sites, and can miss the same path.", "Outside the rates, energies are electronic ones, extrapolated to no smearing, with no zero-point, thermal or entropy terms and no spin–orbit coupling. They hold for this slab and coverage, and the slab's size wasn't varied for this case.", "These are calculated steps on ideal slabs, and no forecast of whether or where a film grows, even where the methods agree. A rule that we built on such steps called 22 of 50 published cases of selective deposition rightly (44%), where always saying “no selectivity” gets 25."], "on_the_full_layer": {"the_layer_alone": {"room_above_the_roomiest_site_Å": 4.9, "work_function_eV": 3.57, "dipole_e_Å": 1.83}, "binding": {"value": {"quantity": "adsorption energy of the whole precursor, which is negative where it binds", "eV": {"r²SCAN+rVV10": -1.36, "optB88-vdW": -1.36, "rev-vdW-DF2": -1.08}, "agreement": "The slab's 3 methods with dispersion agree on the sign, and span 0.28 eV, or 21% of r²SCAN+rVV10's value."}, "held_by": "hydrogen bonding of its N to an inhibitor's H", "shortest_distances_Å": {"its N to an inhibitor's H": 2.01}, "height_of_its_Hf_above_the_undisturbed_layer's_highest_heavy_atom_Å": 2.5, "bader_charge_of_the_bound_molecule_e": -0.03}, "reactions": [{"sort": "scission of one of its C–H bonds", "equation": "Hf(NMe₂)₄ → C₈H₂₃HfN₄* + H*, by C–H scission", "outcome": "DFT converged a saddle. On the way in between the inhibitors, the potential found no hump that lay above both its own top of the reaction and a level 1.1 eV under the gas.", "doubts": ["Some of these results are doubtful; see the notes after them."], "values": [{"quantity": "energy of the saddle, from the layer and the gas apart", "eV": {"r²SCAN+rVV10": -0.77, "optB88-vdW": -0.52, "rev-vdW-DF2": -0.35}, "agreement": "The slab's 3 methods with dispersion agree on the sign, and span 0.42 eV, or 55% of r²SCAN+rVV10's value."}, {"quantity": "barrier, from the bound precursor to the saddle", "eV": {"r²SCAN+rVV10": 0.59, "optB88-vdW": 0.84, "rev-vdW-DF2": 0.73}, "agreement": "The slab's 3 methods with dispersion span 0.25 eV, or 42% of r²SCAN+rVV10's value."}, {"quantity": "that top less the same reaction's on the clean face, each from its own reactants apart, in its own cell and at its own best site, which needn't be the same one", "eV": {"r²SCAN+rVV10": 2.71, "optB88-vdW": 1.97, "rev-vdW-DF2": 2.23}, "agreement": "The slab's 3 methods with dispersion agree on the sign, and span 0.74 eV, or 27% of r²SCAN+rVV10's value."}, {"quantity": "reaction energy with all the products on the surface, from the layer and the gas apart", "eV": {"r²SCAN+rVV10": -1.67, "optB88-vdW": -1.4, "rev-vdW-DF2": -1.19}, "agreement": "The slab's 3 methods with dispersion agree on the sign, and span 0.48 eV, or 29% of r²SCAN+rVV10's value."}], "states": [{"state": "the reaction's top", "energy_eV": -0.77, "lengths_Å": {"C141–H146": 1.54, "H146–Ir88": 1.62, "C141–Ir88": 2.39}, "height_of_its_Hf_above_the_undisturbed_layer's_highest_heavy_atom_Å": 1.9, "bonded_neighbours_Å": {"Ir88": "H146 1.62, C141 2.39, 9 Ir at 2.71 to 2.80", "C141": "H145 1.08, H147 1.10, N140 1.39, Ir88 2.39", "H146": "Ir88 1.62"}, "bader_charges_e": {"Ir88": 0.0, "C141": 0.38, "H146": 0.01}, "work_function_eV": 3.24, "dipole_e_Å": 2.12}, {"state": "the products on the surface", "energy_eV": -1.67, "lengths_Å": {"C141–H146": 5.0, "H146–Ir88": 4.95, "C141–Ir88": 2.15}, "height_of_its_Hf_above_the_undisturbed_layer's_highest_heavy_atom_Å": 1.8, "bonded_neighbours_Å": {"Ir88": "C141 2.15, 9 Ir at 2.70 to 2.78", "C141": "H145 1.09, H147 1.10, N140 1.42, Ir88 2.15", "H146": "Ir96 1.59"}, "bader_charges_e": {"Ir88": 0.06, "C141": 0.32, "H146": -0.13}, "work_function_eV": 3.37, "dipole_e_Å": 2.0}], "positions_Å": {"the reaction's top": "Ir88 8.14 1.58 12.73; Hf129 9.29 4.30 16.70; C130 6.85 5.61 16.25; N131 8.24 5.99 16.41; C132 8.41 7.42 16.55; H133 6.43 5.93 15.28; H134 6.23 6.01 17.07; H135 6.76 4.51 16.30; H136 9.43 7.67 16.84; H137 8.17 7.95 15.61; H138 7.74 7.83 17.32; C139 10.09 1.58 16.11; N140 8.99 2.48 15.78; C141 7.95 1.86 15.09; H142 9.73 0.64 16.55; H143 10.77 2.04 16.83; H144 10.67 1.33 15.20; H145 7.11 2.53 14.92; H146 8.66 0.92 14.11; H147 7.59 0.94 15.57; C148 8.30 4.92 19.57; N149 8.72 3.91 18.62; C150 8.72 2.60 19.24; H151 8.24 5.90 19.10; H152 7.30 4.68 19.98; H153 8.99 4.99 20.42; H154 9.01 1.82 18.52; H155 7.72 2.34 19.62; H156 9.41 2.54 20.09; C157 12.44 4.05 16.50; N158 11.28 4.82 16.89; C159 11.58 5.66 18.04; H160 12.29 3.64 15.49; H161 12.66 3.23 17.20; H162 13.34 4.68 16.47; H163 10.69 6.21 18.37; H164 12.35 6.41 17.80; H165 11.93 5.08 18.90"}, "notes_on_the_results": {"doubts": ["Its saddle wasn't followed down to the reactants and the products."]}}], "not_searched": ["No further reaction was searched, since in the learned potential the precursor reacts freely with the face itself."], "rates": {"celsius": [150, 250, 350], "gas_pressure_Pa": 10, "log10_collisions_with_a_site_per_second": [4.1, 4.1, 4.0], "the_whole_molecule": {"vibrations": "estimated", "entropy_of_adsorption_J_per_mol_K_at_250_C_and_1_bar": -215, "desorption": {"log10_prefactor_per_second_at_250_C": 19.1, "arrhenius_activation_energy_eV_at_250_C": {"r²SCAN+rVV10": 1.24, "rev-vdW-DF2": 0.96, "optB88-vdW": 1.25}, "log10_rate_constant_per_second": {"r²SCAN+rVV10": [4.3, 7.1, 9.0], "rev-vdW-DF2": [7.6, 9.8, 11.3], "optB88-vdW": [4.2, 7.0, 9.0], "spread": [3.4, 2.8, 2.3]}}, "log10_share_of_sites_taken_if_it_did_not_react": {"r²SCAN+rVV10": [-0.4, -3.0, -5.0], "rev-vdW-DF2": [-3.5, -5.7, -7.2], "optB88-vdW": [-0.3, -3.0, -4.9], "spread": [3.2, 2.7, 2.3]}}, "reactions": [{"equation": "Hf(NMe₂)₄ → C₈H₂₃HfN₄* + H*, by C–H scission", "note": "By r²SCAN+rVV10 at 150 °C its H could return within a second, so its rate holds only if that H is carried off.", "vibrations": "estimated", "over_its_transition_state_from_the_bound_molecule": {"log10_prefactor_per_second_at_250_C": 10.4, "arrhenius_activation_energy_eV_at_250_C": {"r²SCAN+rVV10": 0.45, "rev-vdW-DF2": 0.59, "optB88-vdW": 0.71}, "log10_rate_constant_per_second": {"r²SCAN+rVV10": [5.0, 6.0, 6.7], "rev-vdW-DF2": [3.4, 4.7, 5.6], "optB88-vdW": [2.0, 3.6, 4.7], "spread": [3.0, 2.4, 2.0]}}, "log10_reverse_rate_constant_per_second": {"r²SCAN+rVV10": [1.3, 3.4, 4.9], "rev-vdW-DF2": [2.0, 4.1, 5.4], "optB88-vdW": [1.6, 3.7, 5.2], "spread": [0.7, 0.7, 0.5]}, "log10_chance_that_a_colliding_molecule_reacts_before_it_leaves": {"r²SCAN+rVV10": [-0.1, -1.1, -2.3], "rev-vdW-DF2": [-4.2, -5.1, -5.7], "optB88-vdW": [-2.2, -3.5, -4.3], "spread": [4.1, 4.0, 3.4]}, "log10_rate_per_site_per_second": {"r²SCAN+rVV10": [4.0, 3.0, 1.8], "rev-vdW-DF2": [-0.1, -1.0, -1.6], "optB88-vdW": [1.7, 0.6, -0.2], "spread": [4.1, 4.0, 3.4]}}]}}, "on_the_layer_with_one_molecule_missing": {"the_layer_alone": {"room_above_the_roomiest_site_Å": 5.6, "work_function_eV": 4.42, "dipole_e_Å": 1.09}, "binding": {"value": {"quantity": "adsorption energy of the whole precursor, which is negative where it binds", "eV": {"r²SCAN+rVV10": -3.29, "optB88-vdW": -2.5, "rev-vdW-DF2": -2.46}, "agreement": "The slab's 3 methods with dispersion agree on the sign, and span 0.83 eV, or 25% of r²SCAN+rVV10's value."}, "held_by": "bonding of its Hf to the face's Ir and bonding of its N to the face's Ir", "shortest_distances_Å": {"its Hf to the face's Ir": 2.84}, "height_of_its_Hf_above_the_undisturbed_layer's_highest_heavy_atom_Å": 0.3, "bader_charge_of_the_bound_molecule_e": 0.36}, "reactions": [{"sort": "scission of one of its C–H bonds", "equation": "Hf(NMe₂)₄ → C₈H₂₃HfN₄* + H*, by C–H scission"}], "not_searched": ["No further reaction was searched, since in the learned potential the precursor reacts freely with the face itself."], "rates": {"celsius": [150, 250, 350], "gas_pressure_Pa": 10, "log10_collisions_with_a_site_per_second": [4.1, 4.1, 4.0], "the_whole_molecule": {"vibrations": "estimated", "entropy_of_adsorption_J_per_mol_K_at_250_C_and_1_bar": -322, "desorption": {"log10_prefactor_per_second_at_250_C": 24.7, "arrhenius_activation_energy_eV_at_250_C": {"r²SCAN+rVV10": 3.17, "rev-vdW-DF2": 2.34, "optB88-vdW": 2.38}, "log10_rate_constant_per_second": {"r²SCAN+rVV10": [-13.1, -5.9, -1.0], "rev-vdW-DF2": [-3.2, 2.1, 5.7], "optB88-vdW": [-3.7, 1.8, 5.4], "spread": [9.9, 8.0, 6.7]}}, "log10_share_of_sites_taken_if_it_did_not_react": {"r²SCAN+rVV10": [0.0, 0.0, 0.0], "rev-vdW-DF2": [0.0, 0.0, -1.7], "optB88-vdW": [0.0, 0.0, -1.4], "spread": [0.0, 0.0, 1.7]}}, "reactions": [{"equation": "Hf(NMe₂)₄ → C₈H₂₃HfN₄* + H*, by C–H scission"}]}}, "run_times": ["annealing of the layer with the learned potential PET-MAD and D3(BJ), 2 runs (114 to 128 atoms): 266 to 300 s each on 16 vCPUs (Intel Xeon).", "search for the precursor's poses on the layer with the learned potential PET-MAD and D3(BJ), 2 runs (151 to 165 atoms): 1,248 to 1,294 s each on 16 vCPUs (AMD EPYC).", "search for the precursor's reaction in the layer with the learned potential PET-MAD and D3(BJ), 2 runs (151 to 165 atoms): 1,467 to 2,898 s each on 16 vCPUs (AMD EPYC, Intel Xeon).", "r²SCAN+rVV10 relaxation of a molecule in the DFT code, with the learned potential PET-MAD choosing the steps (37 atoms): 141 s on 16 vCPUs (AMD EPYC).", "r²SCAN+rVV10 single point of a molecule in the DFT code, with a search for lower electronic states (37 atoms): 52 s on 16 vCPUs (AMD EPYC).", "r²SCAN+rVV10 relaxation, with the learned potential PET-MAD choosing the steps, 11 runs (114 to 165 atoms): 224 to 822 s each on 16 vCPUs (AMD EPYC, Intel Xeon).", "anneals by molecular dynamics, and relaxations with a learned potential, and not DFT, 5 runs (151 to 165 atoms): 159 to 246 s each on one shared H100.", "r²SCAN+rVV10 single point, with a search for lower electronic states, 8 runs (114 to 165 atoms): 1,651 to 3,695 s each on 16 vCPUs (AMD EPYC, Intel Xeon).", "r²SCAN+rVV10 search for a saddle in the DFT code, with the learned potential PET-MAD choosing the steps, 4 runs (151 to 165 atoms): 654 to 1,127 s each on 16 vCPUs (AMD EPYC, Intel Xeon).", "rev-vdW-DF2 single point, with a search for lower electronic states, 8 runs (114 to 165 atoms): 750 to 2,353 s each on 16 vCPUs (AMD EPYC, Intel Xeon).", "optB88-vdW single point, with a search for lower electronic states, 8 runs (114 to 165 atoms): 993 to 3,002 s each on 16 vCPUs (AMD EPYC, Intel Xeon).", "rev-vdW-DF2 single point of a molecule in the DFT code, with a search for lower electronic states (37 atoms): 38 s on 16 vCPUs (AMD EPYC).", "optB88-vdW single point of a molecule in the DFT code, with a search for lower electronic states (37 atoms): 36 s on 16 vCPUs (AMD EPYC)."]}